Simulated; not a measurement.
{"series": "On SrF₂(111), one Sr atom takes 2 of an anionic ligand in exchange for the surface's halide", "what_changes": "the ligand", "about": "These values are gathered from the members' own records, and the series may have further members that aren't given here. A pair of members is compared in the methods that have both. The methods disagree on it if two put it in opposite orders, each by more than any stated margin, and it's otherwise too close to tell if one is within that margin. Signs are counted likewise. A percentage is null where the mean size is within the margin. Agreement between methods doesn't show that they're right.", "quantities": [{"quantity": "the energy to take up the last ligand from its acid, in eV", "methods_and_checks": ["A model of a step in thermal atomic layer etching. Materials and reagents are varied systematically, so this pair needn't be a known or workable etch. Each value is the energy of its equation's right side less the left, so a large positive one is a very unfavourable step. What isn't in square brackets is a gas. Each gas is the one written molecule, though some would condense or form dimers, as those of Al and Ga do strongly. Plane-wave PAW DFT, with no zero-point terms. Learned potentials proposed the structures, r²SCAN+rVV10 converged them, and any other method is a single point on those. RPBE has no dispersion term, so can put a state that dispersion binds, as it does a large adsorbed molecule, far too high. This sort missed our check against the temperatures at which chlorosilanes and TiCl₄ begin to etch fluoride powders, which tests only an order. Over 17 cases, the energy of an atom's whole removal from one flat face in r²SCAN+rVV10 put 28 of 38 like pairs (74%) in the measured order, where the mark was 75% and chance gives 50%. Those cases rest on seven slabs, and no other ligand or sort of surface was tested. With two or more ligands on the atom, one search alone can miss a far lower form. "], "members": [{"member": "Br", "note": "[Sr with 1 Br] + HBr → [Sr with 2 Br] + HF.", "r²SCAN+rVV10": -0.16, "HSE06-D3(BJ)": -0.36, "rev-vdW-DF2": -0.06, "RPBE": 0.07, "ωB97M-V": -0.2}, {"member": "CF₃COO", "note": "[Sr with 1 CF₃COO] + CF₃COOH → [Sr with 2 CF₃COO] + HF.", "r²SCAN+rVV10": -0.18, "HSE06-D3(BJ)": -0.18, "rev-vdW-DF2": -0.08, "RPBE": 0.45, "ωB97M-V": -0.2}, {"member": "CH₃", "note": "[Sr with 1 CH₃] + CH₄ → [Sr with 2 CH₃] + HF. With 2 CH₃, a form with a ligand on a neighbouring atom may lie lower.", "r²SCAN+rVV10": 3.22, "HSE06-D3(BJ)": 3.07, "rev-vdW-DF2": 3.16, "RPBE": 3.25, "ωB97M-V": 3.14}, {"member": "CH₃COO", "note": "[Sr with 1 CH₃COO] + CH₃COOH → [Sr with 2 CH₃COO] + HF.", "r²SCAN+rVV10": 0.08, "HSE06-D3(BJ)": 0.02, "rev-vdW-DF2": 0.14, "RPBE": 0.61, "ωB97M-V": 0.04}, {"member": "C₂H₅", "note": "[Sr with 1 C₂H₅] + C₂H₆ → [Sr with 2 C₂H₅] + HF. With 2 C₂H₅, a form with a ligand on a neighbouring atom may lie lower.", "r²SCAN+rVV10": 3.31, "HSE06-D3(BJ)": 3.15, "rev-vdW-DF2": 3.27, "RPBE": 3.59, "ωB97M-V": 3.24}, {"member": "H", "note": "[Sr with 1 H] + H₂ → [Sr with 2 H] + HF.", "r²SCAN+rVV10": 2.53, "HSE06-D3(BJ)": 2.32, "rev-vdW-DF2": 2.46, "RPBE": 2.31, "ωB97M-V": 2.4}, {"member": "HCOO", "note": "[Sr with 1 HCOO] + HCOOH → [Sr with 2 HCOO] + HF.", "r²SCAN+rVV10": 0.14, "HSE06-D3(BJ)": 0.08, "rev-vdW-DF2": 0.19, "RPBE": 0.47, "ωB97M-V": 0.11}, {"member": "I", "note": "[Sr with 1 I] + HI → [Sr with 2 I] + HF. By a learned potential, the surface with 2 I on its Sr atom and 2 F fewer is metastable by about 0.2 eV.", "r²SCAN+rVV10": -0.04, "HSE06-D3(BJ)": -0.32, "rev-vdW-DF2": 0.09, "RPBE": 0.26, "ωB97M-V": -0.09}, {"member": "Me₂amd", "note": "[Sr with 1 Me₂amd] + H(Me₂amd) → [Sr with 2 Me₂amd] + HF. Me₂amd is N,N'-dimethylacetamidinate.", "r²SCAN+rVV10": 1.28, "HSE06-D3(BJ)": 1.11, "rev-vdW-DF2": 1.3, "RPBE": 2.12, "ωB97M-V": 1.24}, {"member": "NH₂", "note": "[Sr with 1 NH₂] + NH₃ → [Sr with 2 NH₂] + HF.", "r²SCAN+rVV10": 2.02, "HSE06-D3(BJ)": 1.91, "rev-vdW-DF2": 1.96, "RPBE": 2.04, "ωB97M-V": 1.97}, {"member": "NMe₂", "note": "[Sr with 1 NMe₂] + HNMe₂ → [Sr with 2 NMe₂] + HF. NMe₂ is dimethylamide.", "r²SCAN+rVV10": 2.19, "HSE06-D3(BJ)": 2.08, "rev-vdW-DF2": 2.18, "RPBE": 2.71, "ωB97M-V": 2.18}, {"member": "OCH₃", "note": "[Sr with 1 OCH₃] + CH₃OH → [Sr with 2 OCH₃] + HF.", "r²SCAN+rVV10": 0.87, "HSE06-D3(BJ)": 0.8, "rev-vdW-DF2": 0.84, "RPBE": 1.08, "ωB97M-V": 0.87}, {"member": "OiPr", "note": "[Sr with 1 OiPr] + iPrOH → [Sr with 2 OiPr] + HF. OiPr is isopropoxide.", "r²SCAN+rVV10": 0.7, "HSE06-D3(BJ)": 0.55, "rev-vdW-DF2": 0.69, "RPBE": 1.2, "ωB97M-V": 0.66}, {"member": "acac", "note": "[Sr with 1 acac] + Hacac → [Sr with 2 acac] + HF. acac is acetylacetonate. Its own record lists a doubt.", "r²SCAN+rVV10": 0.2, "HSE06-D3(BJ)": 0.19, "rev-vdW-DF2": 0.38, "RPBE": 1.41, "ωB97M-V": 0.13}, {"member": "acnac", "note": "[Sr with 1 acnac] + Hacnac → [Sr with 2 acnac] + HF. acnac is 4-iminopent-2-en-2-olate.", "r²SCAN+rVV10": 0.8, "HSE06-D3(BJ)": 0.7, "rev-vdW-DF2": 0.92, "RPBE": 1.9, "ωB97M-V": 0.69}, {"member": "dmae", "note": "[Sr with 1 dmae] + Hdmae → [Sr with 2 dmae] + HF. dmae is 2-dimethylaminoethoxide. Its own record lists a doubt.", "r²SCAN+rVV10": 0.32, "HSE06-D3(BJ)": 0.18, "rev-vdW-DF2": 0.35, "RPBE": 1.16, "ωB97M-V": 0.28}], "agreement": {"margin": 0.03, "all methods but RPBE": {"on_each_member's_sign": {"agree": 14, "disagree": 1, "too_close_to_tell": 1}, "on_each_pair's_order": {"agree": 114, "disagree": 2, "too_close_to_tell": 4}}, "all methods": {"on_each_member's_sign": {"agree": 12, "disagree": 3, "too_close_to_tell": 1}, "on_each_pair's_order": {"agree": 106, "disagree": 10, "too_close_to_tell": 4}}, "HSE06-D3(BJ) against r²SCAN+rVV10": {"on_each_member's_sign": {"agree": 15, "disagree": 0, "too_close_to_tell": 1}, "on_each_pair's_order": {"agree": 117, "disagree": 1, "too_close_to_tell": 2}, "mean_difference": -0.124, "mean_absolute_difference_as_percent_of_the_mean_size": 11.0, "mean_absolute_difference_in_changes_between_members_as_percent_of_their_mean_size": 6.3}, "rev-vdW-DF2 against r²SCAN+rVV10": {"on_each_member's_sign": {"agree": 15, "disagree": 1}, "on_each_pair's_order": {"agree": 117, "disagree": 1, "too_close_to_tell": 2}, "mean_difference": 0.0319, "mean_absolute_difference_as_percent_of_the_mean_size": 5.9, "mean_absolute_difference_in_changes_between_members_as_percent_of_their_mean_size": 6.7}, "ωB97M-V against r²SCAN+rVV10": {"on_each_member's_sign": {"agree": 16, "disagree": 0}, "on_each_pair's_order": {"agree": 117, "disagree": 0, "too_close_to_tell": 3}, "mean_difference": -0.0512, "mean_absolute_difference_as_percent_of_the_mean_size": 4.5, "mean_absolute_difference_in_changes_between_members_as_percent_of_their_mean_size": 2.8}, "RPBE against r²SCAN+rVV10": {"on_each_member's_sign": {"agree": 13, "disagree": 3}, "on_each_pair's_order": {"agree": 108, "disagree": 10, "too_close_to_tell": 2}, "mean_difference": 0.459, "mean_absolute_difference_as_percent_of_the_mean_size": 43.2, "mean_absolute_difference_in_changes_between_members_as_percent_of_their_mean_size": 33.5}}}, {"quantity": "the energy for the atom to leave with its ligands, in eV", "methods_and_checks": ["A model of a step in thermal atomic layer etching. Materials and reagents are varied systematically, so this pair needn't be a known or workable etch. Each value is the energy of its equation's right side less the left, so a large positive one is a very unfavourable step. What isn't in square brackets is a gas. Each gas is the one written molecule, though some would condense or form dimers, as those of Al and Ga do strongly. Plane-wave PAW DFT, with no zero-point terms. Learned potentials proposed the structures, r²SCAN+rVV10 converged them, and any other method is a single point on those. RPBE has no dispersion term, so can put a state that dispersion binds, as it does a large adsorbed molecule, far too high. This sort missed our check against the temperatures at which chlorosilanes and TiCl₄ begin to etch fluoride powders, which tests only an order. Over 17 cases, the energy of an atom's whole removal from one flat face in r²SCAN+rVV10 put 28 of 38 like pairs (74%) in the measured order, where the mark was 75% and chance gives 50%. Those cases rest on seven slabs, and no other ligand or sort of surface was tested. With two or more ligands on the atom, one search alone can miss a far lower form. "], "members": [{"member": "Br", "note": "[Sr with 2 Br] → [vacancy] + SrBr₂.", "r²SCAN+rVV10": 6.45, "HSE06-D3(BJ)": 6.55, "rev-vdW-DF2": 5.91, "RPBE": 4.41, "ωB97M-V": 6.53}, {"member": "CF₃COO", "note": "[Sr with 2 CF₃COO] → [vacancy] + Sr(CF₃COO)₂.", "r²SCAN+rVV10": 6.01, "HSE06-D3(BJ)": 5.89, "rev-vdW-DF2": 5.4, "RPBE": 3.46, "ωB97M-V": 6.05}, {"member": "CH₃", "note": "[Sr with 2 CH₃] → [vacancy] + Sr(CH₃)₂. With 2 CH₃, a form with a ligand on a neighbouring atom may lie lower.", "r²SCAN+rVV10": 6.02, "HSE06-D3(BJ)": 5.92, "rev-vdW-DF2": 5.39, "RPBE": 3.98, "ωB97M-V": 6.11}, {"member": "CH₃COO", "note": "[Sr with 2 CH₃COO] → [vacancy] + Sr(CH₃COO)₂.", "r²SCAN+rVV10": 5.76, "HSE06-D3(BJ)": 5.76, "rev-vdW-DF2": 5.24, "RPBE": 3.5, "ωB97M-V": 5.85}, {"member": "C₂H₅", "note": "[Sr with 2 C₂H₅] → [vacancy] + Sr(C₂H₅)₂. With 2 C₂H₅, a form with a ligand on a neighbouring atom may lie lower.", "r²SCAN+rVV10": 5.97, "HSE06-D3(BJ)": 5.97, "rev-vdW-DF2": 5.35, "RPBE": 3.68, "ωB97M-V": 6.15}, {"member": "H", "note": "[Sr with 2 H] → [vacancy] + SrH₂.", "r²SCAN+rVV10": 6.41, "HSE06-D3(BJ)": 6.35, "rev-vdW-DF2": 5.91, "RPBE": 4.87, "ωB97M-V": 6.46}, {"member": "HCOO", "note": "[Sr with 2 HCOO] → [vacancy] + Sr(HCOO)₂.", "r²SCAN+rVV10": 5.66, "HSE06-D3(BJ)": 5.63, "rev-vdW-DF2": 5.16, "RPBE": 3.63, "ωB97M-V": 5.73}, {"member": "I", "note": "[Sr with 2 I] → [vacancy] + SrI₂. By a learned potential, the surface with 2 I on its Sr atom and 2 F fewer is metastable by about 0.2 eV.", "r²SCAN+rVV10": 6.3, "HSE06-D3(BJ)": 6.51, "rev-vdW-DF2": 5.76, "RPBE": 4.15, "ωB97M-V": 6.38}, {"member": "Me₂amd", "note": "[Sr with 2 Me₂amd] → [vacancy] + Sr(Me₂amd)₂.", "r²SCAN+rVV10": 4.96, "HSE06-D3(BJ)": 5.06, "rev-vdW-DF2": 4.39, "RPBE": 2.02, "ωB97M-V": 5.04}, {"member": "NH₂", "note": "[Sr with 2 NH₂] → [vacancy] + Sr(NH₂)₂.", "r²SCAN+rVV10": 6.12, "HSE06-D3(BJ)": 6.07, "rev-vdW-DF2": 5.58, "RPBE": 4.27, "ωB97M-V": 6.23}, {"member": "NMe₂", "note": "[Sr with 2 NMe₂] → [vacancy] + Sr(NMe₂)₂.", "r²SCAN+rVV10": 5.77, "HSE06-D3(BJ)": 5.76, "rev-vdW-DF2": 5.13, "RPBE": 3.1, "ωB97M-V": 5.91}, {"member": "OCH₃", "note": "[Sr with 2 OCH₃] → [vacancy] + Sr(OCH₃)₂.", "r²SCAN+rVV10": 6.44, "HSE06-D3(BJ)": 6.42, "rev-vdW-DF2": 5.91, "RPBE": 4.42, "ωB97M-V": 6.53}, {"member": "OiPr", "note": "[Sr with 2 OiPr] → [vacancy] + Sr(OiPr)₂.", "r²SCAN+rVV10": 6.78, "HSE06-D3(BJ)": 6.85, "rev-vdW-DF2": 6.19, "RPBE": 4.2, "ωB97M-V": 6.91}, {"member": "acac", "note": "[Sr with 2 acac] → [vacancy] + Sr(acac)₂. Its own record lists a doubt.", "r²SCAN+rVV10": 5.2, "HSE06-D3(BJ)": 5.05, "rev-vdW-DF2": 4.48, "RPBE": 1.74, "ωB97M-V": 5.26}, {"member": "acnac", "note": "[Sr with 2 acnac] → [vacancy] + Sr(acnac)₂.", "r²SCAN+rVV10": 5.02, "HSE06-D3(BJ)": 5.05, "rev-vdW-DF2": 4.39, "RPBE": 1.87, "ωB97M-V": 5.15}, {"member": "dmae", "note": "[Sr with 2 dmae] → [vacancy] + Sr(dmae)₂. Its own record lists a doubt.", "r²SCAN+rVV10": 6.7, "HSE06-D3(BJ)": 6.86, "rev-vdW-DF2": 6.11, "RPBE": 4.0, "ωB97M-V": 6.87}], "agreement": {"margin": 0.03, "all methods but RPBE": {"on_each_member's_sign": {"agree": 16, "disagree": 0}, "on_each_pair's_order": {"agree": 106, "disagree": 5, "too_close_to_tell": 9}}, "all methods": {"on_each_member's_sign": {"agree": 16, "disagree": 0}, "on_each_pair's_order": {"agree": 92, "disagree": 24, "too_close_to_tell": 4}}, "HSE06-D3(BJ) against r²SCAN+rVV10": {"on_each_member's_sign": {"agree": 16, "disagree": 0}, "on_each_pair's_order": {"agree": 108, "disagree": 4, "too_close_to_tell": 8}, "mean_difference": 0.00812, "mean_absolute_difference_as_percent_of_the_mean_size": 1.3, "mean_absolute_difference_in_changes_between_members_as_percent_of_their_mean_size": 17.9}, "rev-vdW-DF2 against r²SCAN+rVV10": {"on_each_member's_sign": {"agree": 16, "disagree": 0}, "on_each_pair's_order": {"agree": 113, "disagree": 0, "too_close_to_tell": 7}, "mean_difference": -0.579, "mean_absolute_difference_as_percent_of_the_mean_size": 9.7, "mean_absolute_difference_in_changes_between_members_as_percent_of_their_mean_size": 10.7}, "ωB97M-V against r²SCAN+rVV10": {"on_each_member's_sign": {"agree": 16, "disagree": 0}, "on_each_pair's_order": {"agree": 114, "disagree": 2, "too_close_to_tell": 4}, "mean_difference": 0.0994, "mean_absolute_difference_as_percent_of_the_mean_size": 1.7, "mean_absolute_difference_in_changes_between_members_as_percent_of_their_mean_size": 7.2}, "RPBE against r²SCAN+rVV10": {"on_each_member's_sign": {"agree": 16, "disagree": 0}, "on_each_pair's_order": {"agree": 96, "disagree": 19, "too_close_to_tell": 5}, "mean_difference": -2.39, "mean_absolute_difference_as_percent_of_the_mean_size": 40.0, "mean_absolute_difference_in_changes_between_members_as_percent_of_their_mean_size": 90.5}}}, {"quantity": "the energy of the whole removal from this site, in eV", "methods_and_checks": ["A model of a step in thermal atomic layer etching. Materials and reagents are varied systematically, so this pair needn't be a known or workable etch. Each value is the energy of its equation's right side less the left, so a large positive one is a very unfavourable step. What isn't in square brackets is a gas. Each gas is the one written molecule, though some would condense or form dimers, as those of Al and Ga do strongly. Plane-wave PAW DFT, with no zero-point terms. Learned potentials proposed the structures, r²SCAN+rVV10 converged them, and any other method is a single point on those. RPBE has no dispersion term, so can put a state that dispersion binds, as it does a large adsorbed molecule, far too high. This sort missed our check against the temperatures at which chlorosilanes and TiCl₄ begin to etch fluoride powders, which tests only an order. Over 17 cases, the energy of an atom's whole removal from one flat face in r²SCAN+rVV10 put 28 of 38 like pairs (74%) in the measured order, where the mark was 75% and chance gives 50%. Those cases rest on seven slabs, and no other ligand or sort of surface was tested. With two or more ligands on the atom, one search alone can miss a far lower form. "], "members": [{"member": "Br", "note": "[surface] + 2 HBr → [vacancy] + SrBr₂ + 2 HF.", "r²SCAN+rVV10": 5.98, "HSE06-D3(BJ)": 5.69, "rev-vdW-DF2": 5.66, "RPBE": 4.41, "ωB97M-V": 5.99}, {"member": "CF₃COO", "note": "[surface] + 2 CF₃COOH → [vacancy] + Sr(CF₃COO)₂ + 2 HF.", "r²SCAN+rVV10": 5.68, "HSE06-D3(BJ)": 5.51, "rev-vdW-DF2": 5.26, "RPBE": 4.24, "ωB97M-V": 5.7}, {"member": "CH₃", "note": "[surface] + 2 CH₄ → [vacancy] + Sr(CH₃)₂ + 2 HF.", "r²SCAN+rVV10": 12.45, "HSE06-D3(BJ)": 12.05, "rev-vdW-DF2": 11.7, "RPBE": 10.45, "ωB97M-V": 12.38}, {"member": "CH₃COO", "note": "[surface] + 2 CH₃COOH → [vacancy] + Sr(CH₃COO)₂ + 2 HF.", "r²SCAN+rVV10": 6.05, "HSE06-D3(BJ)": 5.87, "rev-vdW-DF2": 5.61, "RPBE": 4.6, "ωB97M-V": 6.06}, {"member": "C₂H₅", "note": "[surface] + 2 C₂H₆ → [vacancy] + Sr(C₂H₅)₂ + 2 HF.", "r²SCAN+rVV10": 12.59, "HSE06-D3(BJ)": 12.28, "rev-vdW-DF2": 11.89, "RPBE": 10.81, "ωB97M-V": 12.64}, {"member": "H", "note": "[surface] + 2 H₂ → [vacancy] + SrH₂ + 2 HF.", "r²SCAN+rVV10": 11.46, "HSE06-D3(BJ)": 10.97, "rev-vdW-DF2": 10.81, "RPBE": 9.48, "ωB97M-V": 11.25}, {"member": "HCOO", "note": "[surface] + 2 HCOOH → [vacancy] + Sr(HCOO)₂ + 2 HF.", "r²SCAN+rVV10": 5.98, "HSE06-D3(BJ)": 5.81, "rev-vdW-DF2": 5.56, "RPBE": 4.53, "ωB97M-V": 6.0}, {"member": "I", "note": "[surface] + 2 HI → [vacancy] + SrI₂ + 2 HF.", "r²SCAN+rVV10": 6.0, "HSE06-D3(BJ)": 5.66, "rev-vdW-DF2": 5.74, "RPBE": 4.45, "ωB97M-V": 5.99}, {"member": "Me₂amd", "note": "[surface] + 2 H(Me₂amd) → [vacancy] + Sr(Me₂amd)₂ + 2 HF.", "r²SCAN+rVV10": 7.64, "HSE06-D3(BJ)": 7.38, "rev-vdW-DF2": 7.12, "RPBE": 6.15, "ωB97M-V": 7.67}, {"member": "NH₂", "note": "[surface] + 2 NH₃ → [vacancy] + Sr(NH₂)₂ + 2 HF.", "r²SCAN+rVV10": 10.18, "HSE06-D3(BJ)": 9.92, "rev-vdW-DF2": 9.53, "RPBE": 8.37, "ωB97M-V": 10.19}, {"member": "NMe₂", "note": "[surface] + 2 HNMe₂ → [vacancy] + Sr(NMe₂)₂ + 2 HF.", "r²SCAN+rVV10": 10.18, "HSE06-D3(BJ)": 9.92, "rev-vdW-DF2": 9.52, "RPBE": 8.46, "ωB97M-V": 10.31}, {"member": "OCH₃", "note": "[surface] + 2 CH₃OH → [vacancy] + Sr(OCH₃)₂ + 2 HF.", "r²SCAN+rVV10": 8.21, "HSE06-D3(BJ)": 8.01, "rev-vdW-DF2": 7.6, "RPBE": 6.51, "ωB97M-V": 8.28}, {"member": "OiPr", "note": "[surface] + 2 iPrOH → [vacancy] + Sr(OiPr)₂ + 2 HF.", "r²SCAN+rVV10": 8.2, "HSE06-D3(BJ)": 7.97, "rev-vdW-DF2": 7.58, "RPBE": 6.52, "ωB97M-V": 8.25}, {"member": "acac", "note": "[surface] + 2 Hacac → [vacancy] + Sr(acac)₂ + 2 HF. Its own record lists a doubt.", "r²SCAN+rVV10": 5.81, "HSE06-D3(BJ)": 5.57, "rev-vdW-DF2": 5.4, "RPBE": 4.34, "ωB97M-V": 5.71}, {"member": "acnac", "note": "[surface] + 2 Hacnac → [vacancy] + Sr(acnac)₂ + 2 HF.", "r²SCAN+rVV10": 6.74, "HSE06-D3(BJ)": 6.49, "rev-vdW-DF2": 6.29, "RPBE": 5.24, "ωB97M-V": 6.69}, {"member": "dmae", "note": "[surface] + 2 Hdmae → [vacancy] + Sr(dmae)₂ + 2 HF. Its own record lists a doubt.", "r²SCAN+rVV10": 7.39, "HSE06-D3(BJ)": 7.25, "rev-vdW-DF2": 6.86, "RPBE": 6.19, "ωB97M-V": 7.49}], "agreement": {"margin": 0.03, "all methods but RPBE": {"on_each_member's_sign": {"agree": 16, "disagree": 0}, "on_each_pair's_order": {"agree": 112, "disagree": 4, "too_close_to_tell": 4}}, "all methods": {"on_each_member's_sign": {"agree": 16, "disagree": 0}, "on_each_pair's_order": {"agree": 111, "disagree": 5, "too_close_to_tell": 4}}, "HSE06-D3(BJ) against r²SCAN+rVV10": {"on_each_member's_sign": {"agree": 16, "disagree": 0}, "on_each_pair's_order": {"agree": 115, "disagree": 0, "too_close_to_tell": 5}, "mean_difference": -0.262, "mean_absolute_difference_as_percent_of_the_mean_size": 3.2, "mean_absolute_difference_in_changes_between_members_as_percent_of_their_mean_size": 3.6}, "rev-vdW-DF2 against r²SCAN+rVV10": {"on_each_member's_sign": {"agree": 16, "disagree": 0}, "on_each_pair's_order": {"agree": 113, "disagree": 2, "too_close_to_tell": 5}, "mean_difference": -0.526, "mean_absolute_difference_as_percent_of_the_mean_size": 6.4, "mean_absolute_difference_in_changes_between_members_as_percent_of_their_mean_size": 6.0}, "ωB97M-V against r²SCAN+rVV10": {"on_each_member's_sign": {"agree": 16, "disagree": 0}, "on_each_pair's_order": {"agree": 114, "disagree": 0, "too_close_to_tell": 6}, "mean_difference": 0.00375, "mean_absolute_difference_as_percent_of_the_mean_size": 0.7, "mean_absolute_difference_in_changes_between_members_as_percent_of_their_mean_size": 3.2}, "RPBE against r²SCAN+rVV10": {"on_each_member's_sign": {"agree": 16, "disagree": 0}, "on_each_pair's_order": {"agree": 114, "disagree": 1, "too_close_to_tell": 5}, "mean_difference": -1.61, "mean_absolute_difference_as_percent_of_the_mean_size": 19.8, "mean_absolute_difference_in_changes_between_members_as_percent_of_their_mean_size": 8.8}}}, {"quantity": "the energy of the whole removal from the bulk crystal, in eV", "methods_and_checks": ["A model of a step in thermal atomic layer etching. Materials and reagents are varied systematically, so this pair needn't be a known or workable etch. Each value is the energy of its equation's right side less the left, so a large positive one is a very unfavourable step. What isn't in square brackets is a gas. Each gas is the one written molecule, though some would condense or form dimers, as those of Al and Ga do strongly. Plane-wave PAW DFT, with no zero-point terms. Learned potentials proposed the structures, r²SCAN+rVV10 converged them, and any other method is a single point on those. RPBE has no dispersion term, so can put a state that dispersion binds, as it does a large adsorbed molecule, far too high. This sort missed our check against the temperatures at which chlorosilanes and TiCl₄ begin to etch fluoride powders, which tests only an order. Over 17 cases, the energy of an atom's whole removal from one flat face in r²SCAN+rVV10 put 28 of 38 like pairs (74%) in the measured order, where the mark was 75% and chance gives 50%. Those cases rest on seven slabs, and no other ligand or sort of surface was tested. With two or more ligands on the atom, one search alone can miss a far lower form. "], "members": [{"member": "Br", "note": "[Sr's share of the crystal] + 2 HBr → SrBr₂ + 2 HF.", "r²SCAN+rVV10": 3.82, "HSE06-D3(BJ)": 3.62, "rev-vdW-DF2": 3.64, "RPBE": 2.65, "ωB97M-V": 3.75}, {"member": "CF₃COO", "note": "[Sr's share of the crystal] + 2 CF₃COOH → Sr(CF₃COO)₂ + 2 HF.", "r²SCAN+rVV10": 3.52, "HSE06-D3(BJ)": 3.44, "rev-vdW-DF2": 3.24, "RPBE": 2.48, "ωB97M-V": 3.46}, {"member": "CH₃", "note": "[Sr's share of the crystal] + 2 CH₄ → Sr(CH₃)₂ + 2 HF.", "r²SCAN+rVV10": 10.29, "HSE06-D3(BJ)": 9.98, "rev-vdW-DF2": 9.68, "RPBE": 8.69, "ωB97M-V": 10.14}, {"member": "CH₃COO", "note": "[Sr's share of the crystal] + 2 CH₃COOH → Sr(CH₃COO)₂ + 2 HF.", "r²SCAN+rVV10": 3.89, "HSE06-D3(BJ)": 3.8, "rev-vdW-DF2": 3.59, "RPBE": 2.84, "ωB97M-V": 3.82}, {"member": "C₂H₅", "note": "[Sr's share of the crystal] + 2 C₂H₆ → Sr(C₂H₅)₂ + 2 HF.", "r²SCAN+rVV10": 10.43, "HSE06-D3(BJ)": 10.21, "rev-vdW-DF2": 9.87, "RPBE": 9.05, "ωB97M-V": 10.4}, {"member": "H", "note": "[Sr's share of the crystal] + 2 H₂ → SrH₂ + 2 HF.", "r²SCAN+rVV10": 9.3, "HSE06-D3(BJ)": 8.9, "rev-vdW-DF2": 8.79, "RPBE": 7.72, "ωB97M-V": 9.01}, {"member": "HCOO", "note": "[Sr's share of the crystal] + 2 HCOOH → Sr(HCOO)₂ + 2 HF.", "r²SCAN+rVV10": 3.83, "HSE06-D3(BJ)": 3.74, "rev-vdW-DF2": 3.54, "RPBE": 2.77, "ωB97M-V": 3.76}, {"member": "I", "note": "[Sr's share of the crystal] + 2 HI → SrI₂ + 2 HF.", "r²SCAN+rVV10": 3.84, "HSE06-D3(BJ)": 3.6, "rev-vdW-DF2": 3.72, "RPBE": 2.69, "ωB97M-V": 3.75}, {"member": "Me₂amd", "note": "[Sr's share of the crystal] + 2 H(Me₂amd) → Sr(Me₂amd)₂ + 2 HF.", "r²SCAN+rVV10": 5.48, "HSE06-D3(BJ)": 5.31, "rev-vdW-DF2": 5.1, "RPBE": 4.39, "ωB97M-V": 5.43}, {"member": "NH₂", "note": "[Sr's share of the crystal] + 2 NH₃ → Sr(NH₂)₂ + 2 HF.", "r²SCAN+rVV10": 8.02, "HSE06-D3(BJ)": 7.85, "rev-vdW-DF2": 7.51, "RPBE": 6.61, "ωB97M-V": 7.95}, {"member": "NMe₂", "note": "[Sr's share of the crystal] + 2 HNMe₂ → Sr(NMe₂)₂ + 2 HF.", "r²SCAN+rVV10": 8.02, "HSE06-D3(BJ)": 7.85, "rev-vdW-DF2": 7.5, "RPBE": 6.7, "ωB97M-V": 8.07}, {"member": "OCH₃", "note": "[Sr's share of the crystal] + 2 CH₃OH → Sr(OCH₃)₂ + 2 HF.", "r²SCAN+rVV10": 6.06, "HSE06-D3(BJ)": 5.94, "rev-vdW-DF2": 5.58, "RPBE": 4.75, "ωB97M-V": 6.04}, {"member": "OiPr", "note": "[Sr's share of the crystal] + 2 iPrOH → Sr(OiPr)₂ + 2 HF.", "r²SCAN+rVV10": 6.04, "HSE06-D3(BJ)": 5.9, "rev-vdW-DF2": 5.56, "RPBE": 4.76, "ωB97M-V": 6.01}, {"member": "acac", "note": "[Sr's share of the crystal] + 2 Hacac → Sr(acac)₂ + 2 HF. Its own record lists a doubt.", "r²SCAN+rVV10": 3.65, "HSE06-D3(BJ)": 3.5, "rev-vdW-DF2": 3.38, "RPBE": 2.58, "ωB97M-V": 3.47}, {"member": "acnac", "note": "[Sr's share of the crystal] + 2 Hacnac → Sr(acnac)₂ + 2 HF.", "r²SCAN+rVV10": 4.58, "HSE06-D3(BJ)": 4.42, "rev-vdW-DF2": 4.27, "RPBE": 3.48, "ωB97M-V": 4.45}, {"member": "dmae", "note": "[Sr's share of the crystal] + 2 Hdmae → Sr(dmae)₂ + 2 HF. Its own record lists a doubt.", "r²SCAN+rVV10": 5.24, "HSE06-D3(BJ)": 5.18, "rev-vdW-DF2": 4.84, "RPBE": 4.43, "ωB97M-V": 5.25}], "agreement": {"margin": 0.03, "all methods but RPBE": {"on_each_member's_sign": {"agree": 16, "disagree": 0}, "on_each_pair's_order": {"agree": 112, "disagree": 4, "too_close_to_tell": 4}}, "all methods": {"on_each_member's_sign": {"agree": 16, "disagree": 0}, "on_each_pair's_order": {"agree": 111, "disagree": 5, "too_close_to_tell": 4}}, "HSE06-D3(BJ) against r²SCAN+rVV10": {"on_each_member's_sign": {"agree": 16, "disagree": 0}, "on_each_pair's_order": {"agree": 115, "disagree": 0, "too_close_to_tell": 5}, "mean_difference": -0.173, "mean_absolute_difference_as_percent_of_the_mean_size": 2.9, "mean_absolute_difference_in_changes_between_members_as_percent_of_their_mean_size": 3.5}, "rev-vdW-DF2 against r²SCAN+rVV10": {"on_each_member's_sign": {"agree": 16, "disagree": 0}, "on_each_pair's_order": {"agree": 113, "disagree": 2, "too_close_to_tell": 5}, "mean_difference": -0.388, "mean_absolute_difference_as_percent_of_the_mean_size": 6.5, "mean_absolute_difference_in_changes_between_members_as_percent_of_their_mean_size": 6.0}, "ωB97M-V against r²SCAN+rVV10": {"on_each_member's_sign": {"agree": 16, "disagree": 0}, "on_each_pair's_order": {"agree": 114, "disagree": 0, "too_close_to_tell": 6}, "mean_difference": -0.0781, "mean_absolute_difference_as_percent_of_the_mean_size": 1.4, "mean_absolute_difference_in_changes_between_members_as_percent_of_their_mean_size": 3.1}, "RPBE against r²SCAN+rVV10": {"on_each_member's_sign": {"agree": 16, "disagree": 0}, "on_each_pair's_order": {"agree": 114, "disagree": 1, "too_close_to_tell": 5}, "mean_difference": -1.21, "mean_absolute_difference_as_percent_of_the_mean_size": 20.2, "mean_absolute_difference_in_changes_between_members_as_percent_of_their_mean_size": 8.8}}}]}